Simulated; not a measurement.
{"subject": "Diffusion of one C adatom on monolayer MoS₂", "series": ["Adatoms on monolayer MoS₂, in which the adatom changes", "C adatoms on free-standing monolayers, in which the monolayer changes"], "substrate": "The cell has Mo₁₆S₃₂ and one adatom, in 12.69 × 12.69 Å at 60°, and is 18.6 Å high. The sheet is free-standing, with no atom held, and its unstrained r²SCAN+rVV10 lattice constant is 3.172 Å. The clean slab was relaxed in each semilocal method, also from one random shake, which found nothing lower by over 0.02 eV.", "method": {"r²SCAN+rVV10": "Plane-wave PAW in the DFT code, with a cutoff of 450 eV (the middle of a smooth one), 2 × 2 k-points centred on Γ, Gaussian smearing of 0.01 eV extrapolated to zero, and a dipole correction. Spin is collinear, with a free moment. Each site and saddle is converged to 0.03 eV/Å on DFT's own forces, and each saddle's DFT curvature along its path is negative or nearly zero, unless a doubt says otherwise. Forces had an SCF tolerance of 1e-6 eV an atom, which is looser than the default. Each energy had the default, and the program's search for lower electronic states.", "rev-vdW-DF2": "Converged in the same way at its own lattice constant (-0.1%), with a cutoff of 420 eV. Its points began at r²SCAN+rVV10's, and it had no search of its own for other sites or paths.", "PBEsol": "Converged in the same way at its own lattice constant (-1.0%), with a cutoff of 420 eV. r²SCAN+rVV10's points didn't give its barriers, so it had a search of its own, from those paths.", "HSE06+D3(BJ)": "Single points on r²SCAN+rVV10's structures, at 420 eV, with the search for lower electronic states. D3 has its published weights, under which its coefficients can jump along a path, so the barriers are HSE06's without it. Only each route's highest saddle was repeated.", "search": "The learned potential PET-MAD-S v1.6.0, corrected to this case's 41 r²SCAN+rVV10 points, proposed the structures. From 6 unlike places it found 5 sites and traced 9 paths between sites. Exchange with the surface's atoms isn't covered. Every energy here is DFT's, but which sites a saddle joins, and the stability of each point in other directions, rest on that corrected potential.", "left_out": "The energies have no zero-point or thermal part, and no spin–orbit coupling. The cell is neutral, and the surface has no defects but those named."}, "known_errors": ["Against 87 measured barriers on flat faces, mostly of metals, r²SCAN+rVV10's median error is 26% (0.08 eV), more often too high than too low, which misses our mark of 20%. Between cases that share an adatom or a substrate and differ by over 0.1 eV, it has the right order in 169 of 186 pairs, with a mean error of 47% of the mean difference. The measurements have errors too, and those of different laboratories sometimes differ severalfold. Only 9 of them aren't on metals (Ge(001), Si(001), TiO2(110), graphene), and there the median error is 31% (0.09 eV), or 26% in PBEsol.", "Against 26 measured adsorption energies of metal atoms, nearly all on metals, r²SCAN+rVV10's median error is 26% (0.53 eV; always guessing the measured median gives 15%), and it binds too strongly in 21. That misses our mark of 10%.", "A harder search from other starts, begun on another potential, was made for 10 random cases of this sort. It changed 1 of 8 barriers by over 0.03 eV (+0.03 eV), and 1 more had a value in only one of the searches. Rearranged structures are only met by chance, and it met one over 0.1 eV below the usual search's lowest in none of those cases. In one its lowest site was 0.4 eV (15%) higher.", "In 5 random cases on sheets, a wider cell changed barriers by a mean of 0.01 eV (2% of their mean size) and at most 0.02 eV, and adsorption energies by a mean of 0.03 eV (1% of their mean size) and at most 0.08 eV. In 1 case the larger cell gave no barrier."], "meanings": "An adsorption energy is from the clean slab and the free atom, and is negative where the atom binds. A barrier for hopping is the highest saddle on the lowest route that was found from the adatom's lowest site to a copy of it, less that site's energy. A structure counts as rearranged, and not as a site, if an atom of the slab has left its place, or if the adatom lies over 2 Å below where it would touch the slab from above (by covalent radii).", "doubts": ["Some of these results are doubtful; see the notes after them."], "energies_eV": {"barrier for hopping, in the easiest direction": {"r²SCAN+rVV10": 0.927, "rev-vdW-DF2": 0.719, "PBEsol": 0.366, "HSE06": 1.227}, "adsorption energy": {"r²SCAN+rVV10": -2.262, "rev-vdW-DF2": -2.362, "PBEsol": -2.893, "HSE06+D3(BJ)": -2.414}, "adsorption energy in the rearranged structure": {"r²SCAN+rVV10": -4.429}}, "agreement_between_methods": ["The barrier for hopping spans 0.861 eV among these 4 methods, or 106% of their mean size.", "The adsorption energy spans 0.631 eV among these 4 methods, or 25% of their mean size.", "They agree on the sign of each energy that more than one of them gives."], "routes_in_r²SCAN+rVV10": {"barrier for hopping, in the easiest direction": "Routes of this height span the whole plane. On the corrected potential one of them has 3 moves, of 1.2, 2.1 and 1.2 Å, and advances by (-1.6, -2.8) Å."}, "sites_and_saddles_in_r²SCAN+rVV10": {"lowest site": {"place": "the site above Mo", "nearest_neighbours_A": "1 S at 1.79, 2 S at 1.80, 1 Mo at 2.05", "height_over_the_clean_slab's_outermost_atom_A": -0.07, "most_displaced_atom_of_the_slab": "Mo, by 0.57 Å", "adatom's_Bader_charge_e": -0.57, "adatom's_Hirshfeld_moment_muB": 0.02, "cell's_moment_muB": 2.0, "highest_filled_and_lowest_empty_level_at_the_sampled_k_points_from_the_vacuum_eV": {"r²SCAN+rVV10": [-5.32, -4.39], "HSE06+D3(BJ)": [-5.71, -4.18]}, "atoms_around_the_adatom_A": "C 0.00 0.00 0.00; S 1.54 0.89 0.22; S -1.54 0.89 0.22; S 0.00 -1.78 0.22; Mo 0.00 0.00 -2.05; Mo -1.58 2.74 -1.50; Mo 1.58 2.74 -1.50; Mo -3.17 -0.01 -1.50; Mo 3.17 -0.01 -1.50; Mo 1.59 -2.74 -1.50; Mo -1.59 -2.74 -1.50; S 0.00 3.66 0.06; S -3.17 -1.83 0.06; S 3.17 -1.83 0.06; S 1.73 1.00 -3.20; S -1.73 1.00 -3.20; S 0.00 -2.00 -3.20"}, "saddle of the hop": {"energy_over_the_lowest_site_eV": 0.927, "place": "a bond's middle", "nearest_neighbours_A": "1 S at 1.63", "height_over_the_clean_slab's_outermost_atom_A": 1.23, "most_displaced_atom_of_the_slab": "S, by 0.07 Å", "adatom's_Bader_charge_e": -0.27, "adatom's_Hirshfeld_moment_muB": 0.0, "highest_filled_and_lowest_empty_level_at_the_sampled_k_points_from_the_vacuum_eV": {"r²SCAN+rVV10": [-5.34, -4.64], "HSE06+D3(BJ)": [-5.55, -4.38]}, "adatom's_rough_share_of_the_motion_along_the_path": 0.77, "atoms_around_the_adatom_A": "C 0.00 0.00 0.00; S -0.97 0.56 -1.19; S 0.68 -2.26 -1.21; S 2.30 0.54 -1.21; Mo 0.69 -0.40 -2.72; S -2.51 -2.22 -1.22; S 0.67 3.28 -1.22; Mo -2.53 -0.42 -2.81; Mo -0.90 2.41 -2.81"}, "other site 1": {"energy_over_the_lowest_site_eV": 0.583, "place": "0.6 Å from the site above Mo", "nearest_neighbours_A": "2 S at 1.73, 1 Mo at 2.47", "height_over_the_clean_slab's_outermost_atom_A": 0.92, "most_displaced_atom_of_the_slab": "S, by 0.23 Å", "adatom's_Bader_charge_e": -0.43, "adatom's_Hirshfeld_moment_muB": 0.0, "highest_filled_and_lowest_empty_level_at_the_sampled_k_points_from_the_vacuum_eV": {"r²SCAN+rVV10": [-5.25, -4.69]}, "atoms_around_the_adatom_A": "C 0.00 0.00 0.00; S 0.38 -1.51 -0.76; S -1.12 1.09 -0.76; Mo 0.53 0.31 -2.40; S 2.21 1.27 -0.96; S -2.70 -1.56 -0.92; Mo -2.66 0.26 -2.48; Mo -1.10 -2.43 -2.48; Mo -1.03 3.05 -2.47; Mo 2.13 -2.41 -2.47; S 0.55 3.97 -0.92; S 3.72 -1.51 -0.92"}, "rearranged structure": {"energy_over_the_lowest_site_eV": -2.167, "place": "beneath the surface", "nearest_neighbours_A": "1 S at 1.62, 3 Mo at 2.19", "height_over_the_clean_slab's_outermost_atom_A": -0.36, "most_displaced_atom_of_the_slab": "S, by 1.26 Å, with its neighbours 1 C at 1.62 Å", "adatom's_Bader_charge_e": -1.15, "adatom's_Hirshfeld_moment_muB": 0.17, "cell's_moment_muB": 2.0, "highest_filled_and_lowest_empty_level_at_the_sampled_k_points_from_the_vacuum_eV": {"r²SCAN+rVV10": [-6.01, -5.33]}, "atoms_around_the_adatom_A": "C 0.00 0.00 0.00; S 0.00 0.00 1.62; Mo 0.00 1.81 -1.23; Mo -1.57 -0.91 -1.23; Mo 1.57 -0.91 -1.23; S 0.00 0.00 -2.82; S 1.58 2.73 0.33; S -1.58 2.73 0.33; S 3.15 0.00 0.33; S -3.15 0.00 0.33; S -1.58 -2.73 0.33; S 1.58 -2.73 0.33; Mo 3.17 1.83 -1.22; Mo -3.17 1.83 -1.22; Mo 0.00 -3.66 -1.22"}}, "in_the_other_searches": {"PBEsol": {"lowest site": {"place": "the site above Mo", "nearest_neighbours_A": "3 S at 1.79, 1 Mo at 2.06", "size_of_the_adatom's_moment_muB": 0.04}, "saddle of the easiest hop": {"place": "0.7 Å from a bond's middle", "nearest_neighbours_A": "1 S at 1.69, 1 S at 1.75, 1 Mo at 1.99", "size_of_the_adatom's_moment_muB": 0.0}}}, "clean_surface": {"band_edges_on_a_Γ_centred_3x3_mesh_from_the_vacuum_eV": {"r²SCAN+rVV10": [-6.16, -4.39], "HSE06+D3(BJ)": [-6.38, -4.23]}, "the_same_at_the_k_points_of_the_adatom's_runs,_which_can_miss_the_edges": {"r²SCAN+rVV10": [-6.16, -4.21], "HSE06+D3(BJ)": [-6.42, -4.01]}}, "free_atom": {"moment_muB": {"r²SCAN+rVV10": 2.0, "rev-vdW-DF2": 2.0, "PBEsol": 2.0, "HSE06+D3(BJ)": 2.0}}, "notes_on_the_results": {"doubts": ["The search met a structure in which the atom has gone beneath the surface, or displaced or reacted with its atoms, and which is 2.17 eV lower in r²SCAN+rVV10 and 2.15 eV lower in PBEsol. So any barriers are those of a metastable adatom, and the barrier to that structure, which wasn't calculated, may be lower.", "In r²SCAN+rVV10 and PBEsol a path between sites that is lower than the hop leads down into a rearranged structure, on the corrected potential. It wasn't counted as a hop, so the atom may well sink or react before it hops, and no rates are given.", "The separate search in PBEsol gave a lower barrier for hopping in the easiest direction. Its saddle isn't quite r²SCAN+rVV10's, so the difference may be a missed path's, and not the functional's.", "In r²SCAN+rVV10, rev-vdW-DF2, PBEsol and HSE06+D3(BJ) the spin differs between a site and its saddle. The barrier assumes that it changes freely, and a crossing of the two states elsewhere on the path could lie higher."]}, "run_times": ["r²SCAN+rVV10 scan of a sheet's lattice constant in the DFT code (3 atoms): 13 s on 8 vCPUs (AMD EPYC).", "r²SCAN+rVV10 relaxation of a clean slab (48 atoms): 111 s on 16 vCPUs (AMD EPYC).", "search for sites and paths on the learned potential PET-MAD-S v1.6.0 (49 atoms): 58 s on 8 vCPUs (Intel Xeon).", "r²SCAN+rVV10 single points that steer the search in the DFT code, 8 runs (49 atoms): 55 to 284 s each on 16 vCPUs (AMD EPYC, AMD EPYC 9755, Intel Xeon, Intel Xeon Platinum 8375C).", "search for sites and paths on the learned potential PET-MAD-S v1.6.0, corrected to the DFT points so far, 8 runs (49 atoms): 278 to 1,562 s each on 8 vCPUs (AMD EPYC, Intel Xeon).", "r²SCAN+rVV10 points that settle a minimum, and its search for lower states, in the DFT code, 4 runs (49 atoms): 182 to 438 s each on 16 vCPUs (AMD EPYC, Intel Xeon).", "r²SCAN+rVV10 points that settle a saddle, and its search for lower states, in the DFT code (49 atoms): 3,726 s on 16 vCPUs (Intel Xeon 6975P-C).", "search for sites and paths on the learned potential PET-MAD-S v1.6.0, corrected to the DFT points so far, 2 runs (49 atoms): 436 to 529 s each on 16 vCPUs (Intel Xeon).", "r²SCAN+rVV10 single point of a clean slab, with the search for lower states, in the DFT code (48 atoms): 105 s on 16 vCPUs (AMD EPYC).", "r²SCAN+rVV10 states of a free atom in the DFT code (1 atoms): 32 s on 8 vCPUs (AMD EPYC).", "r²SCAN+rVV10 single point of a clean slab, for its band edges, in the DFT code (48 atoms): 6 s on one H200.", "r²SCAN+rVV10 single points for the adatom's vibrations in the DFT code, 2 runs (49 atoms): 285 to 441 s each on 16 vCPUs (AMD EPYC 9755, Intel Xeon).", "rev-vdW-DF2 scan of a sheet's lattice constant in the DFT code (3 atoms): 16 s on 8 vCPUs (AMD EPYC).", "rev-vdW-DF2 relaxation of a clean slab, 2 runs (48 atoms): 12 to 43 s each on 16 vCPUs (AMD EPYC).", "rev-vdW-DF2 single point of a clean slab, with the search for lower states, in the DFT code (48 atoms): 37 s on 16 vCPUs (AMD EPYC).", "rev-vdW-DF2 states of a free atom in the DFT code (1 atoms): 68 s on 8 vCPUs (AMD EPYC).", "rev-vdW-DF2 points that settle a minimum, and its search for lower states, in the DFT code (49 atoms): 347 s on 16 vCPUs (Intel Xeon).", "rev-vdW-DF2 points that settle a saddle, and its search for lower states, in the DFT code (49 atoms): 246 s on 16 vCPUs (Intel Xeon).", "PBEsol scan of a sheet's lattice constant in the DFT code (3 atoms): 12 s on 8 vCPUs (AMD EPYC).", "PBEsol relaxation of a clean slab, 2 runs (48 atoms): 7 to 41 s each on 16 vCPUs (AMD EPYC).", "PBEsol single point of a clean slab, with the search for lower states, in the DFT code (48 atoms): 29 s on 16 vCPUs (AMD EPYC).", "PBEsol states of a free atom in the DFT code (1 atoms): 39 s on 8 vCPUs (AMD EPYC).", "PBEsol points that settle a minimum, and its search for lower states, in the DFT code, 4 runs (49 atoms): 119 to 487 s each on 16 vCPUs (AMD EPYC, AMD EPYC 9755, Intel Xeon, Intel Xeon 6975P-C).", "PBEsol points that settle a saddle, and its search for lower states, in the DFT code, 4 runs (49 atoms): 181 to 1,974 s each on 16 vCPUs (AMD EPYC, Intel Xeon, Intel Xeon 6975P-C).", "PBEsol single points that steer the search in the DFT code, 10 runs (49 atoms): 42 to 222 s each on 16 vCPUs (AMD EPYC, Intel Xeon, Intel Xeon 6975P-C, Intel Xeon Platinum 8488C).", "HSE06+D3(BJ) single point of a clean slab, with the search for lower states, in the DFT code (48 atoms): 26 s on one H100.", "HSE06+D3(BJ) states of a free atom in the DFT code (1 atoms): 35 s on 8 vCPUs (AMD EPYC 9755).", "HSE06+D3(BJ) single point of a clean slab, for its band edges, in the DFT code (48 atoms): 9 s on one H100.", "HSE06+D3(BJ) single points, with the search for lower states, in the DFT code (49 atoms): 1,318 s on 32 vCPUs (AMD EPYC 9755)."]}